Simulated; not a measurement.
{"formula": "CdGa2SnAs4", "space_group": "I-42m", "property": "barrier to an ion's migration", "of": {"ion": "Cd", "charge": 2, "mechanism": "vacancy", "path": "the easiest"}, "method": {"name": "r²SCAN+rVV10 in a supercell, on paths from nudged elastic bands in the learned potential PET-MAD", "program": "The DFT code, with UPET 0.3.1 and ASE 3.30 for the paths", "known_error": "For doubly charged ions in crystals without moments we have compared only four barriers with measurements, which plain r²SCAN missed by 0.1 to 0.3 eV, three of them too low; the highest of those barriers is about 2.7 eV."}, "notes": ["The barrier is the least energy, above the lowest form of one isolated vacancy, at which the hops that were found join into an endless path. The energy to make the vacancy, its binding to other defects, and zero-point motion are left out.", "The potential's own figures and the size corrections come from structures that the learned potential PET-MAD relaxed and DFT didn't. The potential was trained on r²SCAN, and has no notion of charge.", "Each energy has its own size correction, for the strain between the defect and its periodic copies, which the potential finds in a cell of 320 atoms. By a sum over point charges, the charge's interaction with its copies makes the barrier too high by about 2.2 eV divided by the static permittivity, which wasn't calculated.", "The search follows a limited number of forms and hops, and can miss a lower path.", "Fixed settings of the search for hops, unless a run says otherwise: BFGS relaxes the defect's forms to 0.015 eV/Å or for 150 steps, whichever comes first. Each hop is first relaxed halfway along, in up to 5 of the roomiest ways past the atoms in between. Only hops that may bear on a barrier, and a few more, get a band, by one of those ways. Another way gets one only if its middle lies below that band's top, so a lower way can be missed. A band starts with 5 to 9 images between its ends, and has springs of 1 eV/Å² and the improved tangent. FIRE moves it to 0.3 eV/Å or for 25 steps, and then, with its top image climbing and looser limits for the others, to 0.04 eV/Å or for 80 steps. A band that passes a resting place is split there. A top image that hasn't settled is then moved on its own, by BFGS. A hop is given up if its ends relax to other places, if over 0.12 eV/Å is left on its top image, or if an atom jumps over 2.2 Å between images. In a larger cell BFGS relaxes each form and saddle to 0.01 eV/Å or for 110 steps, with a saddle kept from moving along its unstable mode, or along its band if none is found. It counts as lost there if its fastest atom's distance to one of its 4 nearest neighbours changes by over 0.3 Å. Any band still running 120 minutes into the search is stopped, and so is any relaxation at 180 minutes.", "Fixed settings of the denser bands in PET-MAD: up to 12 hops that still have no saddle, and may decide the easiest path or the barrier that was asked for, get such bands from two starts, and keep the lower. Those have 7 to 35 images between their ends, whatever number the run has set, and springs of 5 eV/Å². FIRE moves them whole for up to 250 steps, and only then do their top images climb, by BFGS. They are given up 220 minutes into the search, and in this potential the search's other two limits on time are 180 minutes longer than usual.", "Fixed settings of DFT's correction of a hop: it takes up to 10 quasi-Newton steps, which start from the potential's force constants and move no atom over 0.2 Å. They end once the next is predicted to change the energy by under 0.02 eV, or 0.06 after the last that is allowed, and that change is added. A saddle whose first forces reach 0.15 eV/Å (rms) is also tested by a step off it, if any step is left.", "The values leave out spin–orbit coupling.", "The remaining notes are on the crystal's structure and ground state.", "The ground state's two gaps alone don't show whether spin–orbit coupling has inverted the bands.", "With spin–orbit coupling a gap in r²SCAN+rVV10 is usually too narrow, unless the bands are inverted, so it needn't be nearer the real one than the gap without."], "caution": "The crystal's structure or ground state is in some doubt; see the notes after the results.", "values": {"barrier_eV": 2.74, "path_crosses_the_crystal": "in the ab plane", "hops_calculated_in_DFT": [{"between": "two Cd sites", "length_Å": 5.85, "direction": "along a", "saddle_above_the_lowest_form_eV": 2.74}, {"between": "two Cd sites", "length_Å": 7.18, "direction": "along ⟨111⟩", "saddle_above_the_lowest_form_eV": 3.22}], "neighbours_of_the_moving_ion": {"at_the_limiting_saddle": "4 As at 2.63 Å, 2 Ga at 3.01 Å and 2 Sn at 3.09 Å", "nearest_other_atom_there": "As at 4.57 Å", "nearest_As_there_had_they_not_moved": "2.60 Å", "nearest_As_when_it_is_on_its_lattice_site": "4 at 2.60 Å"}, "size_correction_in_the_barrier_eV": -0.14, "by_the_learned_potential_alone": {"barrier_eV": 2.89, "energies_along_the_limiting_hop_without_size_correction_eV": [0.0, 0.26, 1.01, 2.06, 2.77, 3.02, 2.8, 2.12, 1.08, 0.3, 0.0], "limiting_hop_bows_by_Å": 0.0}}, "structure": {"cell": {"a": 5.852, "c": 11.732}, "sites": [["Cd", "2a", 0, 0, 0], ["Ga", "4d", 0, 0.5, 0.25], ["Sn", "2b", 0, 0, 0.5], ["As", "8i", 0.2502, 0.2502, 0.1346]], "relaxed_in": "r²SCAN+rVV10", "starting_structure": "a calculated one from the Alexandria database"}, "ground_state": {"method": "r²SCAN+rVV10", "program": "dft", "energy_above_hull_meV_per_atom": 24, "magnetic_order": "none"}, "notes_on_the_results": {"notes": ["The supercell has 64 atoms and repeats every 11.7 Å, with the crystal's lattice held. The vacancy is made by removing Cd²⁺, against a uniform background charge, so no polaron goes with it. The crystal's gap is too narrow to tell whether the vacancy keeps that charge, or passes some of it to the bands.", "For the vacancy, DFT's energy is that of a structure which the potential relaxed and DFT didn't, since DFT's forces on it were already small.", "On the potential's vacancy and saddle, r²SCAN+rVV10 found forces of 0.06 eV/Å (rms). Relaxing the saddle in r²SCAN+rVV10 moved atoms by up to 0.04 Å. That took 1 step for the saddle.", "Of 3 candidate hops, the potential has a finished band for each. With no correction for the cell's size, it has the limiting hop's top at 3.02 eV. The lowest hop that this calculation left to the potential is one of 8.28 Å along ⟨110⟩, with its top at 3.46 eV by a path that bows 3.1 Å.", "Joining hops into one network in all three directions takes 3.22 eV, by a calculation that rests partly on structures which only the potential relaxed.", "In the supercell the potential has 3.02 eV for the saddle that limits its own easiest path, and on the same structures, with no atom moved, a second potential, PET-OMat, has 2.67 eV.", "The remaining notes are on the crystal's structure and ground state.", "In r²SCAN+rVV10, a gap as narrow as this crystal's is often half the real one, or less."]}, "run_times": {"this_property": ["The learned potential PET-MAD, relaxations and nudged elastic bands for a vacancy's hops, then single points of the smaller cell in PET-OMat (63 atoms, at least 3 paths, minima and saddles relaxed again with 319 atoms): 11 min on 16 vCPUs (AMD EPYC).", "The learned potential PET-MAD, finite-difference Hessian to precondition DFT's steps, 3 runs (63 atoms): 38 to 56 s each on 4 vCPUs, summing to 2.5 min.", "r²SCAN+rVV10 single point (63 atoms, 4 k-points, charged cell): 79 s on 4 vCPUs (Intel Xeon).", "r²SCAN+rVV10 single point, 4 runs (63 atoms, 4 k-points, charged cell): 12 to 32 s each on 16 vCPUs, summing to 86 s.", "Together these used 3.5 vCPU-hours."]}}